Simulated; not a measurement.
{"series": "Core levels of the products of the adsorption of light diatomic gases on amorphous Si₃N₄ with 4.3 NH₂ and 4.3 NH per nm²", "what_changes": "the molecule", "about": "These values are gathered from the members' own records, and the series may have further members that aren't given here. A pair of members is compared in the methods that have both. The methods disagree on it if two put it in opposite orders, each by more than any stated margin, and it's otherwise too close to tell if one is within that margin. Signs are counted likewise. A percentage is null where the mean size is within the margin. Agreement between methods doesn't show that they're right.", "quantities": [{"quantity": "O 1s binding energy from the clean face's vacuum level, in eV", "methods_and_checks": ["Plane-wave PAW DFT in VASP 6.6.1, as the difference of total energies with and without a core hole, corrected on a surface for the hole's periodic images. Each functional takes the same structure, which r²SCAN+rVV10 in our DFT code relaxed, mostly from a learned potential's proposal. Each element's binding energies are tied to one measured line, so the functionals' agreement on their size shows little, and it's their changes between members that test them. The runs have a frozen core, and on our test molecules r²SCAN's 2p shifts of Al, Si, P and S were on average 6 to 7% larger than all-electron PySCF's, by up to 0.6 eV, and some metals' were off by as large a share or more. A small shift whose initial- and final-state parts nearly cancel can be off by a larger one. A member with unlike atoms of an element gives the sort that its note names. Unless the quantity names an element, that atom can be of another element from one member to the next, as the one that binds comes first. Outside metals each face has its own zero, its vacuum level, so a change of binding energy between faces includes that of their potentials, and spectra wouldn't show it as it stands. Members can differ in their site and coverage, and their own records have the known errors."], "members": [{"member": "CO", "note": "1s of O in CO, bonded to C; its sort is unchecked against measurements", "r²SCAN": 534.82, "HSE06": 534.8, "PBEsol": 534.9}, {"member": "O2", "note": "1s of O in O2, bonded to O, and to Si of the surface; its own record has a doubt; its sort is unchecked against measurements. Its energy was slow to settle, probably as electrons drifted into a level that the hole pulls down, so every functional's value may include some or all of that transfer.", "r²SCAN": 534.45, "HSE06": 534.55, "PBEsol": 534.53}], "agreement": {"margin": 0.1, "all methods": {"on_each_member's_sign": {"agree": 2, "disagree": 0}, "on_each_pair's_order": {"agree": 1, "disagree": 0}}, "HSE06 against r²SCAN": {"on_each_member's_sign": {"agree": 2, "disagree": 0}, "on_each_pair's_order": {"agree": 1, "disagree": 0}, "mean_difference": 0.04, "mean_absolute_difference_as_percent_of_the_mean_size": 0.0, "mean_absolute_difference_in_changes_between_members_as_percent_of_their_mean_size": 32.4}, "PBEsol against r²SCAN": {"on_each_member's_sign": {"agree": 2, "disagree": 0}, "on_each_pair's_order": {"agree": 1, "disagree": 0}, "mean_difference": 0.08, "mean_absolute_difference_as_percent_of_the_mean_size": 0.0, "mean_absolute_difference_in_changes_between_members_as_percent_of_their_mean_size": 0.0}}}, {"quantity": "shift from the substrate's own line, of a surface atom that the species has changed, in eV", "methods_and_checks": ["Plane-wave PAW DFT in VASP 6.6.1, as the difference of total energies with and without a core hole, corrected on a surface for the hole's periodic images. Each functional takes the same structure, which r²SCAN+rVV10 in our DFT code relaxed, mostly from a learned potential's proposal. Each element's binding energies are tied to one measured line, so the functionals' agreement on their size shows little, and it's their changes between members that test them. The runs have a frozen core, and on our test molecules r²SCAN's 2p shifts of Al, Si, P and S were on average 6 to 7% larger than all-electron PySCF's, by up to 0.6 eV, and some metals' were off by as large a share or more. A small shift whose initial- and final-state parts nearly cancel can be off by a larger one. A member with unlike atoms of an element gives the sort that its note names. Unless the quantity names an element, that atom can be of another element from one member to the next, as the one that binds comes first. Outside metals each face has its own zero, its vacuum level, so a change of binding energy between faces includes that of their potentials, and spectra wouldn't show it as it stands. Members can differ in their site and coverage, and their own records have the known errors."], "members": [{"member": "CO", "note": "2p3/2 of surface Si bonded to 3 N, and to C of the species; its sort is unchecked against measurements", "r²SCAN": -0.49, "HSE06": -0.46, "PBEsol": -0.46}, {"member": "O2", "note": "2p3/2 of surface Si bonded to 3 N, and to O of the species; its sort is unchecked against measurements", "r²SCAN": -0.11, "HSE06": -0.08, "PBEsol": -0.11}], "agreement": {"margin": 0.1, "all methods": {"on_each_member's_sign": {"agree": 1, "disagree": 0, "too_close_to_tell": 1}, "on_each_pair's_order": {"agree": 1, "disagree": 0}}, "HSE06 against r²SCAN": {"on_each_member's_sign": {"agree": 1, "disagree": 0, "too_close_to_tell": 1}, "on_each_pair's_order": {"agree": 1, "disagree": 0}, "mean_difference": 0.03, "mean_absolute_difference_as_percent_of_the_mean_size": 10.0, "mean_absolute_difference_in_changes_between_members_as_percent_of_their_mean_size": 0.0}, "PBEsol against r²SCAN": {"on_each_member's_sign": {"agree": 2, "disagree": 0}, "on_each_pair's_order": {"agree": 1, "disagree": 0}, "mean_difference": 0.015, "mean_absolute_difference_as_percent_of_the_mean_size": 5.0, "mean_absolute_difference_in_changes_between_members_as_percent_of_their_mean_size": 7.9}}}]}